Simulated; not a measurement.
{"material": "Pt(001) on Si₃N₄(0001) (α-silicon nitride structure)", "family": "metal films on covalent crystals", "design": {"metal": "Pt(001)", "substrate": "alpha-Si3N4(0001)"}, "interface": "Pt(001) on Si₃N₄(0001) (α-silicon nitride structure)", "metal_structure": "fcc", "model": "A clean film on a clean face, at 0 K. It is strained to a common cell with at least six of its atoms to a layer, and never to a smaller one or a multiple of that, even where the two lattices match, so it usually meets the face at many different sites. The work of adhesion is the work to part them, or twice the metal's surface energy if that is less. The contact angle follows from it by the Young–Dupré equation.", "method": "r²SCAN+rVV10 with PAW at 450 eV, in the DFT code. The learned potential PET-MAD searched for the face's reconstruction and the film's placing, and DFT relaxed the lowest that it found, with the ceramic's lower half held and the film's outer layers rigid. There is no dipole correction. Each material's crystal and surface energy, and an insulator's band edges, were calculated once beforehand, and aren't among this design's timed runs.", "check_against_measurements": {"summary": "This method failed its check. The work of adhesion was compared with published wetting, mostly read at second hand. Nearly all is of liquid drops, whose works were divided by 0.78, the median ratio of the liquids' measured tensions to the calculated surface energies. On 27 pairs, changes were 0.65 J/m² off, where 0.45 was allowed and predicting none gives 0.61, and the values were 0.7 J/m² too high on average, perhaps because the measured faces were oxidised. Changes of metal on one crystal were 0.44 off, against 0.70, and changes of crystal 0.92, against 0.36. The angle was not scored, and the height and the barrier are unchecked. Only six of the listed crystals were compared, and no film of Sb, Bi or a compound.", "properties": {}}, "warnings": ["To fit the cell, the film is strained by over 7% in one direction, far more than a thick film would hold. The work to part is that strained film's, while the metal's surface energy, which sets the contact angle and caps the work of adhesion, is the unstrained one."], "caution": "Some of these results are doubtful; see the notes after them.", "work_of_adhesion_J_per_m2": 2.41, "work_to_part_J_per_m2": 2.41, "work_to_part_before_sides_relax_J_per_m2": 4.17, "work_to_part_by_PET_MAD_J_per_m2": 2.1, "given_back_as_sides_relax_J_per_m2": {"film": 0.39, "ceramic": 1.37}, "contact_angle_degrees": 92, "metal_surface_energy_J_per_m2": 2.5, "ceramic_surface_energy_mean_of_both_faces_J_per_m2": 2.71, "first_layer_above_highest_ceramic_atom_angstrom": 1.74, "first_layer_to_nearest_ceramic_atom": {"Pt–N": {"least_angstrom": 1.94, "mean_angstrom": 2.52, "film_atoms": 14, "film_atoms_near_the_least": 8, "near_means_within_angstrom": 0.35}, "Pt–Si": {"least_angstrom": 2.28, "mean_angstrom": 2.75, "film_atoms": 14, "film_atoms_near_the_least": 6, "near_means_within_angstrom": 0.35}}, "in_the_top_angstrom_of_a_cell_of_the_bare_face": "4 N and 3 Si", "area_angstrom2": 103.8, "film_principal_strains": [0.0542, -0.0871], "angle_as_laid_between_film_shortest_in_plane_bond_and_face_shortest_repeat_degrees": 10.9, "k_mesh": [3, 2, 1], "electron_barrier_with_HSE06_edges_eV": 4.35, "ceramic_HSE06_gap_on_its_mesh_eV": 6.14, "barrier_range_over_the_middle_atoms_eV": 0.56, "barrier_definition": "The bulk's HSE06 conduction edge, lined up on the electrostatic potential at the slab's middle atoms, less the slab's r²SCAN+rVV10 Fermi level. The range is the span of those atoms' line-ups. That span is between single sites of a thin, relaxed slab, and isn't the mean's error. In 173 test designs the innermost atoms alone moved the mean by at most about 0.25 eV.", "bulk_HSE06_and_r2SCAN_edges_seconds_on_16_CPUs": 224, "crystals": ["Si₃N₄ is indexed in P31c, with a = 7.742 Å, c = 5.614 Å, as DFT relaxed it. It started from the Materials Project's entry mp-2245, which PET-MAD relaxed first."], "structure_relaxed_by_PET_MAD": {"cell_angstrom": [[-3.871, 6.705, 0.0], [-11.613, -6.705, 0.0], [0.0, 0.0, 29.393]], "elements": ["N", "N", "N", "N", "N", "N", "Si", "Si", "Si", "Si", "Si", "Si", "N", "N", "N", "N", "Si", "Si", "Si", "Si", "Si", "Si", "N", "N", "N", "N", "N", "N", "N", "N", "N", "N", "N", "N", "Si", "Si", "Si", "Si", "Si", "Si", "N", "N", "N", "N", "Si", "Si", "Si", "Si", "Si", "Si", "N", "N", "N", "N", "N", "N", "N", "N", "N", "N", "N", "N", "Si", "Si", "Si", "Si", "Si", "Si", "N", "N", "N", "N", "Si", "Si", "Si", "Si", "Si", "Si", "N", "N", "N", "N", "N", "N", "N", "N", "N", "N", "N", "N", "Si", "Si", "Si", "Si", "Si", "Si", "N", "N", "N", "N", "Si", "Si", "Si", "Si", "Si", "Si", "N", "N", "N", "N", "N", "N", "Pt", "Pt", "Pt", "Pt", "Pt", "Pt", "Pt", "Pt", "Pt", "Pt", "Pt", "Pt", "Pt", "Pt", "Pt", "Pt", "Pt", "Pt", "Pt", "Pt", "Pt", "Pt", "Pt", "Pt", "Pt", "Pt", "Pt", "Pt", "Pt", "Pt", "Pt", "Pt", "Pt", "Pt", "Pt", "Pt", "Pt", "Pt", "Pt", "Pt", "Pt", "Pt", "Pt", "Pt", "Pt", "Pt", "Pt", "Pt", "Pt", "Pt", "Pt", "Pt", "Pt", "Pt", "Pt", "Pt"], "positions_angstrom": [[-5.569, 2.568, 6.002], [-9.44, -4.137, 6.002], [-2.764, 0.285, 5.84], [-10.506, 0.285, 5.84], [-2.72, 3.748, 5.825], [-6.591, -2.956, 5.825], [-1.308, 0.948, 6.092], [-9.05, 0.948, 6.092], [-4.232, 3.606, 6.315], [-8.103, -3.099, 6.315], [-6.131, 0.968, 6.135], [-10.002, -5.737, 6.135], [-11.434, -6.125, 5.5], [-7.563, 0.58, 5.5], [-3.931, -2.194, 6.773], [-11.673, -2.194, 6.773], [-5.474, -2.934, 7.065], [-13.216, -2.934, 7.065], [-3.62, -0.48, 7.026], [-11.362, -0.48, 7.026], [-6.5, 3.534, 7.199], [-10.371, -3.171, 7.199], [-5.12, 4.563, 7.389], [-8.992, -2.142, 7.389], [-8.894, 2.123, 7.353], [-12.765, -4.582, 7.353], [-5.298, 0.027, 7.271], [-13.04, 0.027, 7.271], [-6.613, 2.628, 8.675], [-10.484, -4.077, 8.675], [-6.037, -2.318, 8.635], [-13.779, -2.318, 8.635], [-2.866, -0.332, 8.647], [-10.608, -0.332, 8.647], [-8.056, 1.694, 8.775], [-11.927, -5.011, 8.775], [-6.098, -0.595, 8.722], [-13.84, -0.595, 8.722], [-5.188, 5.599, 8.76], [-9.059, -1.106, 8.76], [-15.472, -0.001, 8.706], [-7.729, -0.001, 8.706], [-3.873, 2.236, 9.574], [-7.744, -4.469, 9.574], [-3.649, 0.549, 9.915], [-11.391, 0.549, 9.915], [-2.522, 3.27, 9.915], [-6.393, -3.435, 9.915], [-5.442, 2.886, 9.915], [-9.313, -3.819, 9.915], [-1.242, 2.114, 10.137], [-8.985, 2.114, 10.137], [-5.29, 0.019, 10.137], [-13.032, 0.019, 10.137], [-5.081, 4.572, 10.137], [-8.952, -2.133, 10.137], [-6.048, 2.332, 11.448], [-9.918, -4.395, 11.454], [-2.838, 0.323, 11.442], [-10.603, 0.31, 11.461], [-2.722, 4.077, 11.439], [-6.574, -2.603, 11.411], [-1.308, 1.13, 11.583], [-9.072, 1.118, 11.564], [-4.184, 5.002, 11.584], [-8.046, -1.698, 11.543], [-6.114, 0.6, 11.55], [-13.838, 0.576, 11.6], [0.009, 0.0, 11.604], [-7.742, 0.007, 11.557], [-7.73, 4.494, 12.409], [-11.632, -2.233, 12.427], [-5.433, -2.871, 12.684], [-13.207, -2.883, 12.735], [-3.634, -0.524, 12.728], [-11.387, -0.554, 12.768], [-6.384, 3.458, 12.738], [-10.271, -3.265, 12.735], [-5.097, 4.604, 12.991], [-8.984, -2.11, 12.9], [-8.981, 2.146, 12.924], [-12.826, -4.572, 12.968], [-5.278, 0.012, 12.914], [-13.022, 0.012, 13.019], [-6.651, 2.613, 14.231], [-10.485, -4.072, 14.276], [-6.158, -2.272, 14.128], [-13.957, -2.261, 14.176], [-2.766, -0.24, 14.225], [-10.506, -0.383, 14.278], [-8.121, 1.744, 14.379], [-11.964, -4.963, 14.452], [-6.127, -0.55, 14.314], [-13.822, -0.568, 14.488], [-5.168, 5.593, 14.445], [-8.963, -1.146, 14.349], [-3.858, 6.738, 14.593], [-7.742, 0.059, 14.424], [-3.994, 2.245, 15.149], [-11.737, 2.043, 15.175], [-3.584, 0.609, 15.501], [-11.284, 0.435, 15.613], [-2.707, 3.348, 15.452], [-6.788, -3.334, 15.339], [-5.592, 2.753, 15.59], [-9.359, -3.884, 15.576], [-1.366, 2.334, 15.669], [-9.186, 2.278, 15.65], [-5.168, -0.044, 15.589], [-12.829, -0.271, 15.862], [-5.283, 4.48, 15.83], [-8.503, -2.323, 15.532], [-15.34, -2.294, 17.273], [-18.28, -2.066, 17.44], [-13.049, -1.03, 17.781], [-15.415, 0.367, 17.768], [-18.163, 0.51, 17.632], [-16.865, -7.215, 17.493], [-6.73, 1.908, 17.449], [-9.52, 0.812, 17.14], [-11.486, 2.293, 18.358], [-14.065, 2.615, 17.694], [-12.829, -3.85, 17.644], [-9.213, 3.54, 17.343], [-11.752, 5.024, 17.414], [-10.424, -1.428, 18.022], [-15.034, -4.926, 19.898], [-17.253, -3.59, 19.578], [-11.843, -2.556, 19.9], [-14.403, -2.152, 19.828], [-16.788, -1.05, 19.691], [-19.414, -1.346, 19.753], [-5.988, 0.52, 19.692], [-8.52, -0.198, 19.668], [-11.093, 0.322, 19.986], [-13.657, 0.839, 19.861], [-16.269, 1.503, 19.98], [-8.327, 2.549, 19.867], [-10.346, 4.478, 19.584], [-13.014, 3.73, 19.994], [-15.797, -3.235, 21.931], [-18.286, -2.756, 21.931], [-12.756, -0.84, 21.931], [-15.244, -0.361, 21.931], [-17.733, 0.118, 21.931], [-16.35, -6.108, 21.931], [-7.226, 1.076, 21.931], [-9.714, 1.555, 21.931], [-12.203, 2.034, 21.931], [-14.691, 2.512, 21.931], [-13.309, -3.714, 21.931], [-9.161, 4.428, 21.931], [-11.65, 4.907, 21.931], [-10.267, -1.319, 21.931], [-14.83, -4.911, 23.894], [-17.318, -4.432, 23.894], [-11.788, -2.516, 23.894], [-14.277, -2.037, 23.894], [-16.765, -1.558, 23.894], [-19.254, -1.08, 23.894], [-6.258, -0.601, 23.894], [-8.746, -0.122, 23.894], [-11.235, 0.357, 23.894], [-13.724, 0.836, 23.894], [-16.212, 1.315, 23.894], [-8.193, 2.752, 23.894], [-10.682, 3.231, 23.894], [-13.17, 3.71, 23.894]]}, "structure_relaxed_by_DFT": {"cell_angstrom": [[-3.871, 6.705, 0.0], [-11.613, -6.705, 0.0], [0.0, 0.0, 29.393]], "elements": ["N", "N", "N", "N", "N", "N", "Si", "Si", "Si", "Si", "Si", "Si", "N", "N", "N", "N", "Si", "Si", "Si", "Si", "Si", "Si", "N", "N", "N", "N", "N", "N", "N", "N", "N", "N", "N", "N", "Si", "Si", "Si", "Si", "Si", "Si", "N", "N", "N", "N", "Si", "Si", "Si", "Si", "Si", "Si", "N", "N", "N", "N", "N", "N", "N", "N", "N", "N", "N", "N", "Si", "Si", "Si", "Si", "Si", "Si", "N", "N", "N", "N", "Si", "Si", "Si", "Si", "Si", "Si", "N", "N", "N", "N", "N", "N", "N", "N", "N", "N", "N", "N", "Si", "Si", "Si", "Si", "Si", "Si", "N", "N", "N", "N", "Si", "Si", "Si", "Si", "Si", "Si", "N", "N", "N", "N", "N", "N", "Pt", "Pt", "Pt", "Pt", "Pt", "Pt", "Pt", "Pt", "Pt", "Pt", "Pt", "Pt", "Pt", "Pt", "Pt", "Pt", "Pt", "Pt", "Pt", "Pt", "Pt", "Pt", "Pt", "Pt", "Pt", "Pt", "Pt", "Pt", "Pt", "Pt", "Pt", "Pt", "Pt", "Pt", "Pt", "Pt", "Pt", "Pt", "Pt", "Pt", "Pt", "Pt", "Pt", "Pt", "Pt", "Pt", "Pt", "Pt", "Pt", "Pt", "Pt", "Pt", "Pt", "Pt", "Pt", "Pt"], "positions_angstrom": [[-5.569, 2.568, 6.002], [-9.44, -4.137, 6.002], [-2.764, 0.285, 5.84], [-10.506, 0.285, 5.84], [-2.72, 3.748, 5.825], [-6.591, -2.956, 5.825], [-1.308, 0.948, 6.092], [-9.05, 0.948, 6.092], [-4.232, 3.606, 6.315], [-8.103, -3.099, 6.315], [-6.131, 0.968, 6.135], [-10.002, -5.737, 6.135], [-11.434, -6.125, 5.5], [-7.563, 0.58, 5.5], [-3.931, -2.194, 6.773], [-11.673, -2.194, 6.773], [-5.474, -2.934, 7.065], [-13.216, -2.934, 7.065], [-3.62, -0.48, 7.026], [-11.362, -0.48, 7.026], [-6.5, 3.534, 7.199], [-10.371, -3.171, 7.199], [-5.12, 4.563, 7.389], [-8.992, -2.142, 7.389], [-8.894, 2.123, 7.353], [-12.765, -4.582, 7.353], [-5.298, 0.027, 7.271], [-13.04, 0.027, 7.271], [-6.613, 2.628, 8.675], [-10.484, -4.077, 8.675], [-6.037, -2.318, 8.635], [-13.779, -2.318, 8.635], [-2.866, -0.332, 8.647], [-10.608, -0.332, 8.647], [-8.056, 1.694, 8.775], [-11.927, -5.011, 8.775], [-6.098, -0.595, 8.722], [-13.84, -0.595, 8.722], [-5.188, 5.599, 8.76], [-9.059, -1.106, 8.76], [-15.472, -0.001, 8.706], [-7.729, -0.001, 8.706], [-3.873, 2.236, 9.574], [-7.744, -4.469, 9.574], [-3.649, 0.549, 9.915], [-11.391, 0.549, 9.915], [-2.522, 3.27, 9.915], [-6.393, -3.435, 9.915], [-5.442, 2.886, 9.915], [-9.313, -3.819, 9.915], [-1.242, 2.114, 10.137], [-8.985, 2.114, 10.137], [-5.29, 0.019, 10.137], [-13.032, 0.019, 10.137], [-5.081, 4.572, 10.137], [-8.952, -2.133, 10.137], [-6.052, 2.328, 11.448], [-9.925, -4.398, 11.452], [-2.839, 0.32, 11.443], [-10.603, 0.302, 11.459], [-2.725, 4.079, 11.439], [-6.575, -2.6, 11.409], [-1.312, 1.132, 11.577], [-9.075, 1.115, 11.552], [-4.19, 5.001, 11.579], [-8.049, -1.7, 11.536], [-6.115, 0.596, 11.544], [-13.84, 0.574, 11.59], [0.005, 0.0, 11.608], [-7.744, 0.005, 11.558], [-7.735, 4.492, 12.411], [-11.641, -2.238, 12.435], [-5.437, -2.876, 12.673], [-13.218, -2.886, 12.733], [-3.634, -0.526, 12.725], [-11.391, -0.558, 12.757], [-6.389, 3.456, 12.728], [-10.278, -3.27, 12.726], [-5.102, 4.6, 12.99], [-8.983, -2.124, 12.897], [-8.991, 2.141, 12.914], [-12.837, -4.574, 12.968], [-5.278, 0.011, 12.914], [-13.024, 0.012, 13.012], [-6.665, 2.61, 14.22], [-10.489, -4.077, 14.264], [-6.168, -2.285, 14.119], [-13.977, -2.265, 14.172], [-2.769, -0.244, 14.225], [-10.502, -0.38, 14.263], [-8.126, 1.729, 14.352], [-11.973, -4.96, 14.444], [-6.132, -0.561, 14.3], [-13.83, -0.572, 14.47], [-5.174, 5.588, 14.442], [-8.967, -1.155, 14.332], [-3.865, 6.738, 14.605], [-7.744, 0.048, 14.412], [-4.012, 2.23, 15.141], [-11.745, 2.043, 15.151], [-3.59, 0.596, 15.504], [-11.29, 0.434, 15.586], [-2.727, 3.343, 15.446], [-6.793, -3.342, 15.325], [-5.607, 2.754, 15.571], [-9.372, -3.895, 15.566], [-1.366, 2.357, 15.66], [-9.192, 2.228, 15.645], [-5.158, -0.092, 15.583], [-12.827, -0.273, 15.832], [-5.283, 4.475, 15.826], [-8.514, -2.326, 15.533], [-15.36, -2.339, 17.318], [-18.285, -2.076, 17.411], [-13.018, -1.03, 17.722], [-15.421, 0.332, 17.683], [-18.188, 0.475, 17.645], [-16.877, -7.275, 17.46], [-6.777, 1.919, 17.421], [-9.537, 0.805, 17.151], [-11.526, 2.32, 18.304], [-14.1, 2.582, 17.668], [-12.861, -3.854, 17.618], [-9.238, 3.508, 17.275], [-11.747, 5.082, 17.369], [-10.409, -1.477, 17.972], [-14.971, -4.863, 19.845], [-17.194, -3.612, 19.475], [-11.816, -2.549, 19.839], [-14.361, -2.109, 19.805], [-16.753, -1.073, 19.604], [-19.364, -1.257, 19.739], [-5.98, 0.518, 19.618], [-8.521, -0.131, 19.6], [-11.09, 0.335, 19.9], [-13.627, 0.832, 19.782], [-16.221, 1.49, 19.906], [-8.262, 2.632, 19.839], [-10.308, 4.497, 19.508], [-13.002, 3.758, 19.928], [-15.774, -3.222, 21.845], [-18.262, -2.743, 21.845], [-12.732, -0.828, 21.845], [-15.221, -0.349, 21.845], [-17.709, 0.13, 21.845], [-16.327, -6.096, 21.845], [-7.202, 1.088, 21.845], [-9.69, 1.567, 21.845], [-12.179, 2.046, 21.845], [-14.668, 2.525, 21.845], [-13.285, -3.701, 21.845], [-9.137, 4.44, 21.845], [-11.626, 4.919, 21.845], [-10.244, -1.307, 21.845], [-14.806, -4.898, 23.808], [-17.294, -4.42, 23.808], [-11.764, -2.504, 23.808], [-14.253, -2.025, 23.808], [-16.741, -1.546, 23.808], [-19.23, -1.067, 23.808], [-6.234, -0.588, 23.808], [-8.723, -0.109, 23.808], [-11.211, 0.37, 23.808], [-13.7, 0.848, 23.808], [-16.188, 1.327, 23.808], [-8.17, 2.764, 23.808], [-10.658, 3.243, 23.808], [-13.147, 3.722, 23.808]]}, "notes_on_the_results": {"warnings": ["The first layer's atoms have moved sideways against one another by 0.7 Å in rms, so that layer has turned or rearranged under the rest of the film, and the results are for that structure. In PET-MAD this placing takes 2.10 J/m² to part, against a median of 2.09 for all 16.", "The ceramic's top, from which the height is taken, is at its highest N, and 0.26 Å above the bare face's. Of the atoms in its outer 1 Å, 4 of 10 N have risen by 0.25 to 1.14 Å, 6 of 6 Si have risen by 0.33 to 0.59 Å and 1 of 10 N has sunk by 0.19 Å. The rest have kept their heights within 0.1 Å.", "Relaxed from where they part, the two sides would give 2.86 J/m². The work to part is less, since a side lies lower when it's relaxed as it was first made."]}, "run_times": ["search of a film's placings with PET-MAD (168 atoms): 190 s on 16 vCPUs (Intel Xeon).", "r²SCAN+rVV10 relaxation of a slab, 6 runs (56 to 168 atoms): 46 to 2,410 s each on 16 vCPUs (AMD EPYC, Intel Xeon).", "r²SCAN+rVV10 levels of a slab (168 atoms): 129 s on 16 vCPUs (Intel Xeon)."]}